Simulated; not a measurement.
{"formula": "Ti13Si3", "space_group": "Pmm2", "property": "magnetic moments under pressure", "method": {"name": "r²SCAN, from cells of slightly less and more volume with the shape and atoms relaxed, at 0 K", "program": "dft", "known_error": "In our tests of r²SCAN on three strongly magnetic metals, the net moment's fall with pressure was within 12% of the measured one in two of them, but three times too small in YFe₂, and in 29 crystals whose d ln m/d ln V was 1 or more, another meta-GGA found no magnetic order in half, and typically differed by a factor of two in the rest."}, "notes": ["The remaining notes are on the crystal's structure and ground state.", "r²SCAN can give a metal moments that are too large, or that the real one lacks, and can choose the wrong order."], "structure": {"cell": {"a": 4.514, "b": 6, "c": 9.447}, "sites": [["Ti", "1a", 0, 0, 0], ["Ti", "1a", 0, 0, 0.4707], ["Ti", "1b", 0, 0.5, -0.0226], ["Ti", "1c", 0.5, 0, 0.1948], ["Ti", "1d", 0.5, 0.5, 0.679], ["Ti", "2g", 0, 0.2324, 0.7273], ["Ti", "2g", 0, 0.2787, 0.237], ["Ti", "2h", 0.5, 0.2347, 0.9222], ["Ti", "2h", 0.5, 0.274, 0.4269], ["Si", "1b", 0, 0.5, 0.4977], ["Si", "1c", 0.5, 0, 0.6595], ["Si", "1d", 0.5, 0.5, 0.1616]], "relaxed_in": "r²SCAN", "starting_structure": "a guess, made by putting other elements into another crystal's structure, and relaxing or resizing it with learned potentials"}, "values": {"log_moment_slope_with_log_volume": 5.29, "hydrostatic_bulk_modulus_GPa": 126}, "ground_state": {"method": "r²SCAN", "program": "dft", "energy_above_hull_meV_per_atom": 77, "magnetic_order": "ferrimagnetic", "kind_of_order_is_decided_in_this_method": false}, "notes_on_the_results": {"notes": ["With 2% less and more volume (steps of 0.02 in ln V), and the shape and atoms relaxed, in the same magnetic order, the pressure changes by +2.62 and −2.42 GPa, which is a bulk modulus of 126 GPa. Each 1% of volume changes a by 0.27%, b by 0.43% and c by 0.30%.", "The integral of the spin density's size, which is 0.31 μB per atom, changes by −10.50% when squeezed and by +10.66% when stretched, so d ln m/d ln V is 5.29. The net moment changes by −0.078 and +0.058 μB per formula unit."]}, "run_times": {"this_property": ["r²SCAN relaxation in a fixed cell, 6 runs (16 atoms, 360 k-points, spin-polarised): from 2.6 min (3 steps) to 3.7 min (5 steps) on 16 vCPUs (AMD EPYC), summing to 20 min."]}}